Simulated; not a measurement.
{"formula": "Ag3AuSe2", "space_group": "I4_132", "property": "point defect", "of": {"defect": "Ag vacancy"}, "method": {"name": "HSE06 supercell at one k-point, with the atoms held where r²SCAN left them after a search in PBEsol, and corrected for its size", "program": "VASP 6.6.1, with our DFT code for the band gap and the permittivities, and pydefect 0.10.1 for the correction"}, "notes": ["A shallow level's depth isn't the hybrid's own, since the model takes its mass and permittivity from the study in r²SCAN.", "The remaining notes are on the crystal's structure and ground state.", "r²SCAN puts Cu's and Ag's filled d levels too high, so such a compound's gap is typically 0.6 to 1.1 eV too narrow, and can close."], "caution": "Some of these results are doubtful; see the notes after them.", "structure": {"cell": {"a": 10.036}, "sites": [["Ag", "24f", 0.3708, 0, 0.25], ["Au", "8a", 0.125, 0.125, 0.125], ["Se", "16e", 0.2675, 0.2675, 0.2675]], "relaxed_in": "r²SCAN", "starting_structure": "a measured one from the Crystallography Open Database"}, "values": {"host_band_gap_eV": 0.89, "stable_charges": [0, -1], "transition_levels": [{"charges": "0/-1", "above_valence_band_eV": 0.04, "below_conduction_band_eV": 0.85, "kind": "shallow acceptor"}]}, "ground_state": {"method": "r²SCAN", "program": "our DFT code", "energy_above_hull_meV_per_atom": 0, "magnetic_order": "none"}, "notes_on_the_results": {"notes": ["Charges from +1 to −1 were calculated, in a supercell of 48 atoms whose images lie 10.0 Å apart. There, at one mean-value k-point, away from Γ, VASP relaxed seven defect structures with PBEsol, and then, with r²SCAN, the best at each charge that the defect held. A relaxation stops, often at its first step in the second functional, once it is predicted to gain under 4 meV more in the first or 8 meV in the second, and that gain is counted. One that runs out of steps may have up to 50 meV left. The size correction (after Kumagai and Oba) uses a static permittivity of 21, from our DFT code's perturbation theory with r²SCAN. That functional gives this crystal a direct gap of only 0.43 eV, so the permittivity is a rough one, from a coarse k-mesh that avoids the points of high symmetry.", "VASP then ran HSE06 on two of the defect's structures and on the perfect cell, with the atoms held. Those are the states that were stable in r²SCAN or might become so, and the hybrid hasn't tested any other charge. The valence-band top is the perfect cell's highest level, moved by r²SCAN's step from its k-point to the true top, and the gap of 0.9 eV is HSE06's by our DFT code. These values leave out spin–orbit coupling, which widens the ground state's gap by 0.02 eV.", "As the Fermi level rises through the gap, the defect's charge goes from 0 to −1. (0/−1) is shallow: no deeper state of its hole was found, and a hydrogen-like model with a calculated band mass of 1.1 free-electron masses binds it by roughly 0.035 eV. No positive state was found to be stable in the gap.", "Counting from the valence-band top, the study from r²SCAN's energies, in the same gap, has (0/−1) shallow, about 0.035 eV from the valence-band top by a hydrogen-like model.", "At a charge of −1, its 4 nearest Se (at first 2.76 to 2.88 Å away) move about 0.05 Å inwards, its 4 nearest Ag (at first 3.04 to 3.11 Å away) move about 0.05 Å inwards, and its 2 nearest Au (at first 3.04 Å away) move by under 0.05 Å on average.", "In HSE06 some of the charge is in a band at a charge of 0, so that state is left out.", "These further numbers aren't settled. A state at a charge of 0 isn't counted, since some of the charge is in a band. If it is counted, then by HSE06's own states, at 0 and −1, (0/−1) lies 0.06 eV above the valence-band top. The energy of so spread a hole depends on the cell. At its one k-point, the perfect crystal's highest filled level lies 0.18 eV below the valence-band top, and the hole gains up to 0.13 eV by exchange with itself.", "The remaining notes are on the crystal's structure and ground state.", "The ground state's band edges weren't searched for again with spin–orbit coupling, so its gap with that may be too wide."], "on_the_method": {"known_error": "This sort of defect wasn't checked systematically, but donors' levels deeper than 0.1 eV were 0.3 eV from measured ones on average, and anion vacancies' 0.5 eV."}}, "run_times": {"this_property": ["Our DFT code, HSE06 single point, 2 runs (24 atoms, 3×3×3 k-mesh): 1.7 min each on 16 vCPUs (AMD EPYC).", "Our DFT code, r²SCAN single point with band energies (24 atoms, 32 k-points, bands at 4 k-points): 22 s on 4 vCPUs (AMD EPYC).", "Our DFT code, r²SCAN DFPT permittivity and Born charges with their ground state (24 atoms, 3×3×3 k-mesh): 12 min on 16 vCPUs (AMD EPYC).", "Our DFT code, r²SCAN DFPT Γ-point phonons with their ground state (24 atoms, 3×3×3 k-mesh): 35 min on 16 vCPUs (AMD EPYC).", "pydefect, finite-size charge corrections, 7 runs: 2 to 3 s each on 4 vCPUs (AMD EPYC), summing to 20 s.", "Its runs, timed or not, include those on the perfect crystal, and the semilocal search for the defect's structures."]}}